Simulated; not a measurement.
{"formula": "ScTe2", "space_group": "Immm", "property": "relaxed structure and formation energy", "method": {"name": "r²SCAN+rVV10", "program": "dft", "known_error": "On compounds with a large volume per atom in our tests, it missed measured formation enthalpies by 0.06 eV per atom and volumes by 1.7% on average. Its competing phases and elements may have used any of our builds. Put on one zero, their energies agreed within 0.13 meV per atom in nine of ten, but about one magnetic run in fifty ended in another state."}, "notes": ["A learned potential took the relaxation's first steps, and DFT finished it. No distortion of lower symmetry was looked for, except any that an order of spins or orbitals brings, so the crystal may be unstable against one.", "The values with spin–orbit coupling rest on a further run, with no atom moved. All the others leave it out.", "The hull is built from a list of measured and predicted phases of these elements, in the same method. Most of those were relaxed by a learned potential and then loosely by DFT, which in a few left the potential's cell as it was.", "In our tests the cohesive energies of 22 transition metals missed by 0.4 eV per atom on average, and a compound carries its elements' errors in proportion.", "The states at the Fermi level are averaged over about 0.1 eV.", "A label such as Te1 counts that element's sites, in the structure's order.", "The formation energy is relative to hcp Sc (ferromagnetic in r²SCAN+rVV10, unlike the real metal; the moments lower that metal by about 40 meV per Sc atom) and trigonal Te."], "structure": {"cell": {"a": 3.978, "b": 5.927, "c": 13.742}, "sites": [["Sc", "4i", 0, 0, 0.3651], ["Te", "4g", 0, 0.2518, 0], ["Te", "4j", 0.5, 0, 0.2134]], "relaxed_in": "r²SCAN+rVV10", "before_relaxation": {"source": "a calculated one from the Alexandria database", "space_group": "Immm", "cell": {"a": 3.973, "b": 5.979, "c": 13.817}, "sites": [["Sc", "4i", 0, 0, 0.366], ["Te", "4g", 0, 0.2519, 0], ["Te", "4j", 0.5, 0, 0.2126]]}}, "values": {"formation_energy_eV_per_atom": -1.145, "energy_above_hull_meV_per_atom": 56, "cohesive_energy_eV_per_atom": 4.22, "band_gap_eV": 0.0, "states_at_fermi_level_per_eV_per_atom": 0.28, "unenhanced_sommerfeld_coefficient_mJ_per_K2_per_mol_of_atoms": 0.66, "density_g_per_cm3": 6.15, "volume_Å3_per_atom": 27.0, "magnetic_order": "none", "formation_energy_with_spin_orbit_eV_per_atom": -1.144, "band_gap_with_spin_orbit_eV": 0.0, "states_at_fermi_level_with_spin_orbit_per_eV_per_atom": 0.29, "dimensions_of_bonding": 3, "is_polar": false, "nearest_neighbours_Å": {"Sc–Te": 2.88, "Te–Te": 2.94}, "neighbours": {"Sc": "8 Te (2 at 2.88, 4 at 3.09 and 2 at 3.15 Å)", "Te1": "2 Te at 2.94 and 2.98 Å and 4 Sc at 3.09 Å", "Te2": "4 Sc (2 at 2.88 and 2 at 3.15 Å)"}, "shortest_distances_of_other_pairs_Å": {"Sc–Sc": 3.71}, "lowest_mixture_of_other_formulas": [{"formula": "Sc2Te3", "space_group": "Fddd", "share_of_atoms": 0.833, "formation_energy_eV_per_atom": -1.442, "structure_is_from": "the Materials Project"}, {"formula": "Te", "share_of_atoms": 0.167}], "energy_above_that_mixture_meV_per_atom": 56}, "notes_on_the_results": {"notes": ["Through its 8 Te, Sc shares faces with 3 Sc, edges with 6 Sc, and corners with 2 Sc.", "Learned potentials relaxed some other structures of this formula and put them higher, and DFT didn't calculate them. The nearest is in space group P4/nmm, and is estimated to lie about 115 meV per atom higher.", "The relaxed crystal is itself among the listed phases, one from Alexandria.", "No lower state came from starting with parallel spins.", "Its electrons could fill whole bands, but these overlap the next by at least 1.45 eV."]}, "run_times": {"relaxation_and_ground_state": ["The learned potential PET-MAD, first guess at the structure, which DFT may not use (6 atoms): 10 s on 4 vCPUs (Intel Xeon).", "r²SCAN+rVV10 single point, 5 runs (6 atoms): from 7 s to 13 s (both of those: 240 k-points, spin-polarised, light settings) on 4 vCPUs (AMD EPYC), summing to 49 s.", "r²SCAN+rVV10 relaxation, 2 runs (6 atoms): 5 s (240 k-points, 6 steps) and 10 s (560 k-points, 5 steps) on 16 vCPUs (AMD EPYC).", "r²SCAN+rVV10 single point with band energies (6 atoms, 320 k-points, bands at 233 k-points): 7 s on 16 vCPUs (AMD EPYC).", "r²SCAN+rVV10 single point with density of states (6 atoms, 135 k-points, 1,080-point k-mesh for the density of states): 6 s on 16 vCPUs (AMD EPYC).", "r²SCAN+rVV10+SOC single point with density of states (6 atoms, 135 k-points, 1,080-point k-mesh for the density of states): 17 s on 16 vCPUs (AMD EPYC).", "Together these used 16 vCPU-minutes."]}}